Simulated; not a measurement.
{"formula": "Pb2O3", "space_group": "Cmcm", "property": "Seebeck coefficient against doping and temperature", "of": {"carriers": "electrons"}, "method": {"name": "Boltzmann equation at a constant relaxation time, on r²SCAN's bands with spin–orbit coupling and without rVV10", "program": "The DFT code and BoltzTraP2 26.3.1", "known_error": "In our only tests with gaps over 1 eV in r²SCAN, on three oxides and TiCoSb, whose gaps reach 2.2 eV, it fell short of all 14 measured coefficients, typically by a third. Our checks add no k-points between the lines that a note describes, so a value can occasionally be off by several times what they show, above all where many bands cross near an edge, as in a supercell."}, "notes": ["Each mass is that of one parabolic band with as many electrons and the same conductivity or Seebeck coefficient.", "The values without an axis are for grains of all orientations side by side.", "While one sign of carrier conducts, the coefficient depends on how the relaxation time changes with energy, and not on its length. The second set of values has scattering in proportion to the density of states, which in doped crystals missed measurements by more, nearly always falling short, and sometimes had the wrong sign.", "Doping only moves the Fermi level in the static crystal's bands, which is crude at 10²¹ per cm³. Phonon drag and polarons are left out, and whether the crystal can be so doped or so heated isn't calculated.", "The remaining notes are on the crystal's structure and ground state.", "The gap in r²SCAN+rVV10 is typically 20 to 30% too narrow, by our tests."], "caution": "Some of these results are doubtful; see the notes after them.", "structure": {"cell": {"a": 3.341, "b": 11.045, "c": 8.15}, "sites": [["Pb", "4a", 0, 0, 0], ["Pb", "4c", 0, 0.2707, 0.25], ["O", "4c", 0, 0.9247, 0.25], ["O", "8f", 0, 0.3729, 0.5358]], "relaxed_in": "r²SCAN+rVV10", "starting_structure": "a calculated one from the Alexandria database"}, "values": {"net_doping_per_cm3": [1e+18, 1e+19, 1e+20, 1e+21], "seebeck_coefficient_microvolt_per_K": {"300 K": [-408, -217, -71, -23], "600 K": [-500, -305, -131, -50], "900 K": [-555, -361, -178, -74]}, "seebeck_coefficient_with_scattering_by_density_of_states_microvolt_per_K": {"300 K": [-360, -172, null, null], "600 K": [-446, -251, -82, 16], "900 K": [-496, -300, -117, 8]}, "seebeck_coefficient_by_axis_microvolt_per_K": {"a": {"300 K": [-411, -220, -75, -31], "600 K": [-506, -311, -138, -66], "900 K": [-566, -373, -192, -96]}, "b": {"300 K": [-406, -215, -68, -9], "600 K": [-495, -299, -124, -19], "900 K": [-545, -350, -164, -31]}, "c": {"300 K": [-409, null, null, null], "600 K": [-502, null, -133, -57], "900 K": [-557, -364, -182, -84]}}, "conductivity_over_relaxation_time_1e18_per_ohm_m_s": {"300 K": [0.053, 0.52, 4.7, 28], "600 K": [0.049, 0.48, 4.5, 28], "900 K": [0.045, 0.44, 4.1, 27]}, "conductivity_over_relaxation_time_by_axis_1e18_per_ohm_m_s": {"a": {"300 K": [0.045, 0.45, 4.2, 33], "600 K": [0.043, 0.43, 4.1, 33], "900 K": [0.041, 0.41, 3.9, 32]}, "b": {"300 K": [0.068, 0.66, 5.8, 25], "600 K": [0.061, 0.6, 5.3, 24], "900 K": [0.053, 0.53, 4.8, 22]}, "c": {"300 K": [0.046, null, 4.1, 26], "600 K": [0.043, null, 3.9, 26], "900 K": [0.04, 0.39, 3.7, 26]}}, "undoped_seebeck_coefficient_microvolt_per_K": {"600 K": -661, "900 K": -450}, "undoped_seebeck_coefficient_with_scattering_by_density_of_states_microvolt_per_K": {"600 K": -1051, "900 K": -698}, "undoped_seebeck_coefficient_by_axis_microvolt_per_K": {"a": {"600 K": -483, "900 K": -367}, "b": {"600 K": -942, "900 K": -620}, "c": {"600 K": null, "900 K": null}}, "undoped_conductivity_over_relaxation_time_1e18_per_ohm_m_s": {"600 K": 3.9e-05, "900 K": 0.0043}, "undoped_conductivity_over_relaxation_time_by_axis_1e18_per_ohm_m_s": {"a": {"600 K": 3.8e-05, "900 K": 0.0042}, "b": {"600 K": 4.3e-05, "900 K": 0.0046}, "c": {"600 K": null, "900 K": null}}, "undoped_carriers_of_each_sign_per_cm3": {"600 K": 650000000000000.0, "900 K": 7.9e+16}, "fermi_level_above_the_conduction_band_bottom_eV": {"300 K": [-0.06, 0.01, 0.14, 0.5], "600 K": [-0.17, -0.05, 0.12, 0.49], "900 K": [-0.31, -0.13, 0.08, 0.46]}, "conductivity_mass_in_electron_masses": {"300 K": [0.53, 0.54, 0.6, 1.0], "600 K": [0.58, 0.58, 0.63, 1.0], "900 K": [0.63, 0.64, 0.68, 1.0]}, "seebeck_mass_in_electron_masses": {"300 K": [0.51, 0.52, 0.53, null], "600 K": [0.53, 0.53, 0.54, 0.83], "900 K": [0.55, 0.55, 0.57, 0.85]}, "highest_power_factor_over_relaxation_time_1e10_W_per_m_K2_s": {"300 K": 2.9, "600 K": null, "900 K": 15}, "doping_at_that_power_factor_per_cm3": {"300 K": 3e+19, "600 K": null, "900 K": 1e+21}, "seebeck_coefficient_at_that_power_factor_microvolt_per_K": {"300 K": -134, "600 K": null, "900 K": -74}, "with_a_coefficient_of_at_least_100_microvolt_per_K": {"highest_power_factor_over_relaxation_time_1e10_W_per_m_K2_s": {"900 K": 14}, "doping_at_that_power_factor_per_cm3": {"900 K": 2e+20}, "seebeck_coefficient_at_that_power_factor_microvolt_per_K": {"900 K": -132}}, "gap_of_these_bands_eV": 1.27}, "ground_state": {"method": "r²SCAN+rVV10", "program": "dft", "energy_above_hull_meV_per_atom": 16, "magnetic_order": "none"}, "notes_on_the_results": {"notes": ["The bands have a gap of 1.27 eV, against a gap of 1.28 eV without spin–orbit coupling.", "Within 0.3 eV of their bottom, the conduction bands have minima at the zone-boundary point k = (0, 1, 0) (one valley). Here k is in the reciprocal axes of the conventional cell. Valleys with a barrier of under 15 meV between them count as one. Where two bands cross, the interpolation can make the crossing look like a valley.", "The sums count the calculated bands' states within 1.2 eV of the band edges, with BoltzTraP2's limit on the Fermi function's argument (fd._FD_XMAX) set to 60. For the second set, our script finds the mean squared velocity at each energy in bins of 0.005 meV, on up to eight randomly shifted k-meshes.", "BoltzTraP2 interpolated the bands from 692 k-points that symmetry leaves distinct, and misses further points near the edges by about 1 meV. The crystal's lattice planes lie up to 8.2 Å apart, so each k-point near a band edge was put on a line of 12 across the zone, at right angles to those planes. As a check, the sums were repeated with lines of half as many, and with a Fourier series that is smoother from one line to the next, each time with other random shifts. That changes the given tables of Seebeck coefficients and conductivities by 5% or less, with a coefficient's size taken as at least 86 μV/K and at most 500. Any that it changes by over 5%, or doesn't give, is null, as is an axis's coefficient wherever its conductivity is. So is any mass or power factor that rests on one, or itself changes by over 10%, or whose best doping isn't settled.", "The undoped values hang on the gap, and the coefficient above all on the assumption that electrons and holes have the same relaxation time. At 600 and 900 K they hold only for a perfect crystal, since a real one's defects can outnumber so few carriers. At 300 K so few carriers cross the gap that they aren't given.", "The highest power factor is sought among the dopings of 10¹⁷ to 10²¹ per cm³ that give the coefficient the carriers' own sign, and leave the Fermi level within 0.5 eV of the gap. At 900 K it is still rising at one of those limits. At 900 K its coefficient is under 100 μV/K in size, so the carriers' own conduction of heat would leave a poor thermoelectric.", "The remaining notes are on the crystal's structure and ground state.", "The crystal lies 16 meV per atom above another structure of this formula, one from the Materials Project in space group P2_1/c."]}, "run_times": {"this_property": ["r²SCAN single point, 2 runs (10 atoms): 6 s (81 k-points) and 12 s (288 k-points) on 4 vCPUs (AMD EPYC).", "r²SCAN single point with band energies, 2 runs (10 atoms, 81 k-points): 7 s (bands at 15 k-points) and 13 s (bands at 102 k-points) on 4 vCPUs (AMD EPYC).", "r²SCAN+SOC single point with band energies, 3 runs (10 atoms, 81 k-points): from 11 s (bands at 66 k-points) to 31 s (bands at 187 k-points) on 16 vCPUs (Intel Xeon), summing to 57 s.", "r²SCAN+SOC single point with band energies, 2 runs (10 atoms, 81 k-points): 65 s (bands at 219 k-points) and 3.8 min (bands at 218 k-points) on 4 vCPUs (Intel Xeon).", "BoltzTraP2, band interpolation and Boltzmann transport, 3 runs (10 atoms, 7 bands): from 12 s to 17 s (both of those: 692 irreducible k-points) on 4 vCPUs (AMD EPYC), summing to 43 s.", "BoltzTraP2, band interpolation and search for valleys (10 atoms, 7 bands, 261 irreducible k-points): 4 s on 4 vCPUs (AMD EPYC).", "Together these used 40 vCPU-minutes."]}}